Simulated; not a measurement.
{"material": "amorphous Si₂Y₂O₇ on InGaAs₂", "family": "amorphous insulators on silicon, germanium and other cubic channels", "design": {"channel": "InGaAs2", "host": "Y", "guest": "Si", "share": 0.5, "nitrogen": 0}, "what": "one cell of amorphous Si₂Y₂O₇", "formula": "Y20O70Si20", "method": "Quenched from the melt with the learned potential PET-MAD, which also gave the vibrations, and relaxed with its cell in r²SCAN (our DFT code). The gap with vibrations is from one snapshot, so its difference from the gap at rest is noisy. A gap is at Γ. It passes over one filled level for every 20 anions, and up to as many empty ones that are spread over fewer than ten atoms. The optical permittivity is from r²SCAN in VASP.", "check_against_measurements": {"summary": "This method failed its check, against internal photoemission from one group on 12 channels and photoemission from seven groups on silicon. Between channels, a change in the insulator's conduction edge over the channel's valence edge was 0.68 eV off (root mean square), where 0.5 was allowed and predicting no change gives 0.70. A change of insulator was 0.69 eV off for electrons, against 0.64, and 0.87 for holes, against 0.92. Without silica, both were about twice as far off as predicting no change. Against internal photoemission, the conduction edges of insulators other than silica lay 0.5 eV too low on silicon, on average, and 0.5 eV too high on germanium. Barriers for holes were 0.7 eV too high on average, and Al₂O₃'s and HfO₂'s on silicon 0.9 to 2.3 eV too high. Nine of the alloy channels weren't compared, SiGe among them. The channel's gap, which the barrier for electrons subtracts, is unchecked, as are the density, the permittivity and the bonds.", "properties": {}}, "caveats": ["By our own rule, a cell is partly crystallised if its cations' strongest Bragg peak is over half a perfect crystal's. Glassy ones have 0.15 to 0.4 of it, and some lie between.", "The hybrid's gaps of these glasses can miss those of real films by about 2 eV either way. Silica's is 9.9 eV against a measured 8.9 (Afanas'ev and Stesmans, 2000)."], "quench_ps": 13.8, "partly_crystallised": false, "density_g_cm3": 3.679, "optical_permittivity_zz": 2.918, "gap_ev": {"r2scan": 5.022, "hse06": 6.106, "dielectric_dependent_pbe0": 7.747, "dielectric_dependent_pbe0_with_vibrations": 7.405}, "cations": {"Si": {"anions_around": 4.0, "median_bond_angstrom": 1.628}, "Y": {"anions_around": 6.4, "median_bond_angstrom": 2.303}}, "largest_force_left_ev_angstrom": 0.046, "structure_from_learned_potential": {"lattice_angstrom": [[11.641, 0.0, 0.0], [0.0, 11.641, 0.0], [0.0, 0.0, 11.641]], "sites_fractional": [["Y", 0.6011, 0.2966, 0.5007], ["O", 0.8774, 0.1366, 0.1923], ["O", 0.5028, 0.2643, 0.3336], ["Y", 0.7511, 0.7146, 0.7845], ["Si", 0.8671, 0.095, 0.0571], ["Y", 0.7466, 0.4939, 0.2969], ["O", 0.8932, 0.4196, 0.1301], ["Si", 0.9959, 0.5128, 0.1202], ["Si", 0.2168, 0.2668, 0.3042], ["O", 0.8887, 0.4359, 0.41], ["Si", 0.5332, 0.6119, 0.1696], ["O", 0.2094, 0.2244, 0.1653], ["O", 0.4806, 0.1831, 0.7241], ["Si", 0.096, 0.9488, 0.008], ["Si", 0.0679, 0.291, 0.681], ["Si", 0.4438, 0.0853, 0.6294], ["O", 0.7423, 0.0294, 0.0554], ["O", 0.9927, 0.3685, 0.5929], ["Si", 0.5175, 0.8882, 0.8003], ["O", 0.2445, 0.5047, 0.6609], ["O", 0.2604, 0.6245, 0.3168], ["O", 0.8934, 0.8521, 0.2392], ["O", 0.7778, 0.4472, 0.8415], ["Y", 0.196, 0.4796, 0.8578], ["O", 0.4479, 0.7689, 0.7753], ["O", 0.5274, 0.1118, 0.5198], ["Si", 0.9771, 0.4772, 0.5078], ["O", 0.197, 0.2899, 0.6161], ["O", 0.6035, 0.0969, 0.242], ["O", 0.8329, 0.6608, 0.3231], ["O", 0.2838, 0.1696, 0.3796], ["O", 0.0788, 0.9492, 0.5991], ["O", 0.495, 0.9629, 0.6791], ["O", 0.4741, 0.4901, 0.1961], ["Y", 0.7844, 0.7389, 0.1218], ["Y", 0.3864, 0.3425, 0.1075], ["O", 0.8152, 0.0281, 0.6417], ["O", 0.5629, 0.3559, 0.8488], ["O", 0.0409, 0.606, 0.7871], ["O", 0.0609, 0.7029, 0.3039], ["Si", 0.1305, 0.5801, 0.3242], ["O", 0.6706, 0.5912, 0.15], ["O", 0.1936, 0.8609, 0.4331], ["O", 0.3874, 0.1005, 0.1493], ["Y", 0.5901, 0.5871, 0.5772], ["Y", 0.15, 0.1123, 0.5094], ["O", 0.9502, 0.6429, 0.1091], ["O", 0.6555, 0.868, 0.7845], ["Y", 0.7611, 0.99, 0.2547], ["O", 0.0563, 0.4929, 0.9941], ["Si", 0.6036, 0.24, 0.2407], ["O", 0.4181, 0.628, 0.5376], ["O", 0.3469, 0.352, 0.7682], ["Si", 0.248, 0.0886, 0.1409], ["O", 0.2901, 0.3821, 0.2879], ["O", 0.9602, 0.8156, 0.457], ["Y", 0.6581, 0.9081, 0.5742], ["O", 0.0629, 0.3439, 0.8081], ["O", 0.489, 0.9574, 0.9139], ["O", 0.0932, 0.2682, 0.3651], ["O", 0.3451, 0.4651, 0.9754], ["O", 0.4191, 0.2169, 0.9455], ["O", 0.0889, 0.4962, 0.2216], ["Si", 0.3044, 0.3823, 0.6343], ["O", 0.7185, 0.3021, 0.289], ["O", 0.6411, 0.8444, 0.2117], ["O", 0.7589, 0.9966, 0.4382], ["O", 0.2662, 0.6506, 0.8437], ["O", 0.6975, 0.7301, 0.6], ["Si", 0.8319, 0.0882, 0.516], ["Y", 0.2269, 0.8217, 0.2509], ["Y", 0.5416, 0.0843, 0.037], ["Y", 0.9082, 0.2529, 0.3406], ["O", 0.5489, 0.8829, 0.4188], ["O", 0.8806, 0.1893, 0.9577], ["Si", 0.086, 0.8409, 0.5143], ["Y", 0.0241, 0.7172, 0.9438], ["O", 0.9224, 0.7802, 0.7158], ["Si", 0.9999, 0.6724, 0.6735], ["O", 0.4838, 0.6876, 0.0673], ["Si", 0.6527, 0.4412, 0.7844], ["O", 0.9707, 0.0007, 0.042], ["O", 0.6496, 0.4134, 0.6482], ["O", 0.0375, 0.1569, 0.679], ["Si", 0.5299, 0.8213, 0.296], ["Y", 0.4369, 0.6195, 0.9083], ["O", 0.4104, 0.8799, 0.2539], ["Si", 0.9317, 0.7564, 0.3327], ["O", 0.8392, 0.7483, 0.9445], ["O", 0.3144, 0.0681, 0.5929], ["O", 0.5691, 0.2704, 0.1104], ["O", 0.5998, 0.5748, 0.7907], ["O", 0.1955, 0.0471, 0.0173], ["O", 0.4041, 0.3763, 0.5404], ["O", 0.1268, 0.8304, 0.0766], ["Y", 0.2989, 0.691, 0.6613], ["O", 0.0733, 0.9019, 0.8774], ["O", 0.0958, 0.522, 0.4463], ["O", 0.9326, 0.5856, 0.5861], ["Y", 0.4362, 0.0627, 0.348], ["Y", 0.4047, 0.5048, 0.3795], ["Si", 0.4505, 0.2743, 0.8259], ["O", 0.7752, 0.2144, 0.4982], ["O", 0.5147, 0.6795, 0.2956], ["O", 0.112, 0.7277, 0.6016], ["Y", 0.9708, 0.9862, 0.7404], ["O", 0.9568, 0.1029, 0.4548], ["O", 0.2014, 0.0039, 0.2377], ["O", 0.6048, 0.4815, 0.4222], ["Y", 0.9134, 0.3652, 0.9339]]}, "structure_after_r2scan": {"lattice_angstrom": [[11.447, -0.031, 0.138], [-0.031, 11.734, 0.126], [0.138, 0.126, 11.628]], "sites_fractional": [["Y", 0.5966, 0.2972, 0.5026], ["O", 0.8865, 0.1314, 0.1944], ["O", 0.5049, 0.2634, 0.3317], ["Y", 0.7534, 0.6985, 0.7912], ["Si", 0.8709, 0.1015, 0.0576], ["Y", 0.749, 0.4944, 0.2868], ["O", 0.8835, 0.4345, 0.1335], ["Si", 0.9964, 0.5177, 0.1201], ["Si", 0.2195, 0.2646, 0.3031], ["O", 0.8862, 0.4345, 0.4077], ["Si", 0.5374, 0.6166, 0.1647], ["O", 0.2134, 0.2232, 0.1647], ["O", 0.4883, 0.1832, 0.7222], ["Si", 0.1041, 0.9532, 0.9997], ["Si", 0.058, 0.2895, 0.6844], ["Si", 0.444, 0.0848, 0.6336], ["O", 0.7486, 0.0282, 0.0582], ["O", 0.9825, 0.3652, 0.5943], ["Si", 0.5114, 0.8867, 0.8051], ["O", 0.2493, 0.5041, 0.6698], ["O", 0.264, 0.6217, 0.3113], ["O", 0.9012, 0.8533, 0.2383], ["O", 0.7663, 0.4756, 0.8384], ["Y", 0.1927, 0.4705, 0.86], ["O", 0.4261, 0.7775, 0.7817], ["O", 0.5216, 0.1116, 0.5172], ["Si", 0.9727, 0.4738, 0.5065], ["O", 0.1904, 0.2943, 0.6186], ["O", 0.6095, 0.0974, 0.2442], ["O", 0.8314, 0.6618, 0.3227], ["O", 0.2836, 0.1657, 0.3796], ["O", 0.0764, 0.9468, 0.5977], ["O", 0.5002, 0.9646, 0.683], ["O", 0.4834, 0.4914, 0.191], ["Y", 0.796, 0.7492, 0.1134], ["Y", 0.395, 0.3435, 0.1056], ["O", 0.8107, 0.0246, 0.6471], ["O", 0.5649, 0.3513, 0.8481], ["O", 0.0267, 0.5982, 0.7837], ["O", 0.0631, 0.7009, 0.3058], ["Si", 0.1316, 0.5782, 0.3236], ["O", 0.6771, 0.6027, 0.1395], ["O", 0.1968, 0.8589, 0.432], ["O", 0.392, 0.0978, 0.1521], ["Y", 0.5923, 0.588, 0.5677], ["Y", 0.1489, 0.1146, 0.5173], ["O", 0.9632, 0.6498, 0.1036], ["O", 0.6468, 0.8477, 0.7896], ["Y", 0.766, 0.9876, 0.2599], ["O", 0.0554, 0.4866, 0.9956], ["Si", 0.6094, 0.2391, 0.2394], ["O", 0.4158, 0.6283, 0.5358], ["O", 0.3442, 0.342, 0.7696], ["Si", 0.2507, 0.0886, 0.1395], ["O", 0.2953, 0.3789, 0.2843], ["O", 0.959, 0.8149, 0.4562], ["Y", 0.6629, 0.8963, 0.5803], ["O", 0.051, 0.3437, 0.8098], ["O", 0.4906, 0.9591, 0.9171], ["O", 0.0943, 0.2701, 0.3659], ["O", 0.3446, 0.4639, 0.9732], ["O", 0.4216, 0.2125, 0.9477], ["O", 0.0873, 0.4971, 0.2223], ["Si", 0.3028, 0.3807, 0.638], ["O", 0.7245, 0.3023, 0.2845], ["O", 0.6457, 0.8463, 0.2107], ["O", 0.7579, 0.997, 0.443], ["O", 0.2405, 0.6514, 0.8565], ["O", 0.7048, 0.7218, 0.606], ["Si", 0.8279, 0.0877, 0.5213], ["Y", 0.2292, 0.8233, 0.2493], ["Y", 0.5479, 0.0823, 0.0383], ["Y", 0.9085, 0.2514, 0.3429], ["O", 0.5585, 0.8662, 0.4255], ["O", 0.869, 0.209, 0.9705], ["Si", 0.0854, 0.8401, 0.5138], ["Y", 0.0474, 0.717, 0.9349], ["O", 0.9201, 0.7784, 0.7085], ["Si", 0.9938, 0.6676, 0.669], ["O", 0.4778, 0.6921, 0.0674], ["Si", 0.6415, 0.4492, 0.7812], ["O", 0.977, 0.015, 0.0187], ["O", 0.6477, 0.4188, 0.6462], ["O", 0.0311, 0.1551, 0.6848], ["Si", 0.5351, 0.8182, 0.2995], ["Y", 0.4211, 0.6277, 0.9126], ["O", 0.4152, 0.8812, 0.2623], ["Si", 0.9324, 0.7555, 0.3331], ["O", 0.852, 0.7531, 0.9366], ["O", 0.3095, 0.0717, 0.6097], ["O", 0.577, 0.2685, 0.1081], ["O", 0.5748, 0.5746, 0.7856], ["O", 0.2048, 0.0511, 0.0135], ["O", 0.4022, 0.3762, 0.5399], ["O", 0.1311, 0.8374, 0.0739], ["Y", 0.2968, 0.6893, 0.661], ["O", 0.0884, 0.9018, 0.8708], ["O", 0.0978, 0.5166, 0.4467], ["O", 0.9283, 0.5833, 0.5806], ["Y", 0.4386, 0.0629, 0.3481], ["Y", 0.4061, 0.5036, 0.3758], ["Si", 0.4521, 0.269, 0.8256], ["O", 0.7702, 0.2124, 0.5021], ["O", 0.5179, 0.6777, 0.2927], ["O", 0.1111, 0.7246, 0.5993], ["Y", 0.9672, 0.9777, 0.7441], ["O", 0.9564, 0.1044, 0.4604], ["O", 0.198, 0.0028, 0.2351], ["O", 0.6038, 0.4786, 0.4173], ["Y", 0.8991, 0.3809, 0.9343]]}, "run_times": ["r²SCAN and HSE06 on the channel's crystal in our DFT code (8 atoms): 279 s on 16 vCPUs (AMD EPYC).", "melt, quench and vibrations of the glass with PET-MAD, 6 runs (110 atoms): 1,613 to 2,934 s each on 4 vCPUs (AMD EPYC).", "r²SCAN relaxation of the glass in our DFT code, 6 runs (110 atoms): 93 to 789 s each on 16 vCPUs (AMD EPYC, Intel Xeon).", "levels of the glass in our DFT code, once with HSE06 and twice with dielectric-dependent PBE0, 6 runs (110 atoms): 239 to 396 s each on 16 vCPUs (AMD EPYC, Intel Xeon).", "melt and quench of the insulator on the channel with PET-MAD, 10 runs (243 atoms): 724 to 1,472 s each on 16 vCPUs (AMD EPYC, Intel Xeon).", "r²SCAN relaxation of the stack in our DFT code, 10 runs (243 atoms): 233 to 810 s each on 16 vCPUs (AMD EPYC, Intel Xeon)."]}